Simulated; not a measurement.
{"formula": "HfZr", "space_group": "P-6m2", "property": "electric field gradients and quadrupole couplings", "method": {"name": "r²SCAN", "program": "dft", "known_error": "In our tests on 74 crystals, 83 quadrupole couplings of various elements lay typically 10% from the measured ones, and within 25% four times in five, though small ones can be far off."}, "notes": ["The gradients are for atoms at rest. Vzz is the tensor's principal value of largest size. A coupling is the size of eQVzz/h, for the isotope's tabulated quadrupole moment Q (Stone, IAEA, INDC(NDS)-0833, 2021).", "Spin–orbit coupling is left out, which can move the gradients at and beside Hf. In our tests it moved some heavy elements' by next to nothing, and Bi's in Bi₂Se₃ by over half."], "caution": "Some of these results are doubtful; see the notes after them.", "structure": {"cell": {"a": 3.22, "c": 5.104}, "sites": [["Hf", "1a", 0, 0, 0], ["Zr", "1d", "1/3", "2/3", 0.5]], "relaxed_in": "r²SCAN", "starting_structure": "a calculated one from the Materials Project"}, "values": {"sites": {"Hf": {"Vzz_1e21_V_per_m2": 11.3, "asymmetry": 0.0, "Vzz_axis": "along c", "isotope": "177Hf", "quadrupole_coupling_size_MHz": 918, "highest_NQR_line_MHz": 197}, "Zr": {"Vzz_1e21_V_per_m2": 3.58, "asymmetry": 0.0, "isotope": "91Zr", "quadrupole_coupling_size_MHz": 15.2, "highest_NQR_line_MHz": 4.57}}}, "ground_state": {"method": "r²SCAN", "program": "dft", "energy_above_hull_meV_per_atom": 31, "magnetic_order": "none"}, "notes_on_the_results": {"notes": ["At Zr, a coarser mesh of k-points may change the gradient by up to a quarter, or by 0.04 × 10²¹ V/m² where it is small."]}, "run_times": {"this_property": ["r²SCAN single point with electric field gradients, 2 runs (2 atoms): 35 s (10,000 k-points) and 80 s (26,950 k-points) on 4 vCPUs (Intel Xeon)."]}}